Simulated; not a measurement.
{"formula": "C28H20Cl2F10P2Pt", "space_group": "P-1", "property": "orbital make-up of the electronic states", "method": {"name": "r²SCAN+rVV10, with Löwdin's projections of the states", "program": "our DFT code", "known_error": "In our tests on 61 crystals, our DFT code and VASP agreed within 0.05 eV on a centre and 1 point on a share nine times in ten, but another choice of orbitals often changes a share by 10 to 60% of itself, and typically moves a centre by 0.1 eV, or by 0.3 for an early metal's d and 0.7 for a metal's p."}, "notes": ["Our DFT code projects the states on free atoms' orbitals, made orthogonal by Löwdin's method, and our own script averages over energy, so counts and shares are approximate.", "A shell's centre is the mean energy of the middle 80% of its filled states, over all its element's atoms, and its marks are the means around their 10% and 90% points. Its count includes its share of the bonds, so a formally empty shell has one too.", "Energies are from the valence-band top, and states are counted down to −12 eV. A shell may have gaps between its marks, so its centre is a mean and needn't be a level. Weight in a distant band can pull a mark far out, and the centre too.", "The shares of the highest filled and the lowest empty state are means over any states that are degenerate with them. Those within 0.3 eV can differ, since a flatter band nearby can outweigh that state.", "The rest of the states lies in shells that aren't named, such as most elements' outer s, or in no orbital, as between the atoms. Most metals' empty p shells aren't projected on, so their neighbours' counts and shares take in part of that weight.", "These states are calculated without spin–orbit coupling, which would split Pt 5d.", "The remaining notes are on the crystal's structure and ground state.", "In a crystal of molecules, the gap in r²SCAN+rVV10 was typically 35 to 45% narrower than by G₀W₀ in our tests.", "With spin–orbit coupling a gap in r²SCAN+rVV10 is usually too narrow, so it needn't be nearer the real one than the gap without."], "caution": "Some of these results are doubtful; see the notes after them.", "values": {"filled_shells": {"Pt 5d": {"electrons_per_atom": 8.8, "centre_eV": -2.12, "lower_mark_eV": -5.0, "upper_mark_eV": -0.2}, "C 2p": {"electrons_per_atom": 2.7, "centre_eV": -4.97, "lower_mark_eV": -10.0, "upper_mark_eV": -1.2}, "P 3p": {"electrons_per_atom": 2.6, "centre_eV": -4.73, "lower_mark_eV": -8.7, "upper_mark_eV": -1.9}, "H 1s": {"electrons_per_atom": 0.7, "centre_eV": -5.78, "lower_mark_eV": -9.9, "upper_mark_eV": -3.0}, "Cl 3p": {"electrons_per_atom": 5.5, "centre_eV": -2.0, "lower_mark_eV": -4.4, "upper_mark_eV": -0.2}, "F 2p": {"electrons_per_atom": 5.1, "centre_eV": -6.69, "lower_mark_eV": -10.3, "upper_mark_eV": -4.7}}, "shares_within_0.3_eV_of_the_valence_band_top_percent": {"Cl 3p": 50, "Pt 5d": 48, "C 2p": 1, "the rest": 1}, "shares_within_0.3_eV_of_the_conduction_band_bottom_percent": {"Pt 5d": 32, "Cl 3p": 23, "C 2p": 17, "P 3p": 13, "F 2p": 2, "the rest": 13}, "shares_of_the_highest_filled_state_percent": {"Cl 3p": 50, "Pt 5d": 48, "C 2p": 1, "the rest": 1}, "shares_of_the_lowest_empty_state_percent": {"Pt 5d": 30, "C 2p": 24, "Cl 3p": 21, "P 3p": 12, "F 2p": 1, "H 1s": 1, "the rest": 12}}, "structure": {"cell": {"a": 7.796, "b": 9.72, "c": 10.785, "alpha": 105.14, "beta": 104.96, "gamma": 110.27}, "sites": [["Pt", "1a", 0, 0, 0], ["C", "2i", 0.0836, 0.2671, 0.4858], ["C", "2i", 0.0863, 0.1858, 0.3602], ["C", "2i", 0.1901, 0.2625, 0.6087], ["C", "2i", 0.1982, 0.1002, 0.3577], ["C", "2i", 0.1765, 0.7417, 0.2626], ["C", "2i", 0.1749, 0.5934, 0.2368], ["C", "2i", 0.22, 0.8214, 0.1759], ["C", "2i", 0.2199, 0.5253, 0.1269], ["C", "2i", 0.299, 0.1758, 0.6065], ["C", "2i", 0.2634, 0.752, 0.0645], ["C", "2i", 0.3044, 0.0961, 0.4817], ["C", "2i", 0.2663, 0.6056, 0.0419], ["C", "2i", 0.4158, 0.6835, 0.6889], ["C", "2i", 0.4971, 0.1325, 0.2456], ["P", "2i", 0.2195, 0.0124, 0.1965], ["H", "2i", 0.0016, 0.1875, 0.2639], ["H", "2i", 0.0021, 0.6658, 0.5125], ["H", "2i", 0.1888, 0.3261, 0.707], ["H", "2i", 0.1425, 0.7942, 0.3488], ["H", "2i", 0.1384, 0.5308, 0.3031], ["H", "2i", 0.2162, 0.4089, 0.1053], ["H", "2i", 0.2944, 0.8116, 0.9954], ["H", "2i", 0.3019, 0.5531, 0.9562], ["H", "2i", 0.3803, 0.1712, 0.7021], ["H", "2i", 0.3931, 0.032, 0.4814], ["Cl", "2i", 0.2326, 0.154, 0.9334], ["F", "2i", 0.2432, 0.6193, 0.7041], ["F", "2i", 0.4632, 0.3692, 0.2512], ["F", "2i", 0.3982, 0.9071, 0.6591], ["F", "2i", 0.3792, 0.6328, 0.5531], ["F", "2i", 0.4591, 0.9069, 0.8677]], "relaxed_in": "r²SCAN+rVV10", "starting_structure": "a measured one from the Crystallography Open Database"}, "ground_state": {"method": "r²SCAN+rVV10", "program": "our DFT code", "energy_above_hull_meV_per_atom": 263, "magnetic_order": "none"}, "notes_on_the_results": {"notes": ["What a shell has below the lowest energy that is counted, as in the 2s bands of N, O and F, is left out, so its count can be short. That limit may run through a band here, so the marks and centres of C 2p and F 2p may depend on it.", "The remaining notes are on the crystal's structure and ground state.", "The crystal's relaxation moved far from the starting structure.", "Its volume ends 9% smaller than in the measured structure from which it began. The calculation leaves out thermal and zero-point expansion."]}, "run_times": {"this_property": ["Our DFT code, r²SCAN+rVV10 single point with density of states (63 atoms, 36 k-points, 378-point k-mesh for the density of states): 4.2 min on 16 vCPUs (AMD EPYC)."]}}